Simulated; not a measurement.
{"material": "amorphous SiO₂/largely crystalline HfO₂ with an oxide layer of 75% Ba and 25% Eu", "family": "dipole layers between amorphous silica and largely crystalline hafnia", "design": {"dopant": "Eu", "codopant": "Ba", "share": 75}, "added_cations_1e14_per_cm2": {"Ba": 5.44, "Eu": 1.81}, "method": "Learned potentials made this structure. NEP89 quenched the two films, and PET-MAD relaxed them, and then, with every mass set to 25 u, melted the middle of the stack at 5000 K, held it at 3200 K for 4.5 ps, cooled it to 1400 K in 9 ps and then to 100 K, and relaxed it. r²SCAN in VASP at 420 eV (PAW, Γ point, dipole correction) then relaxed it for up to 12 steps, towards 0.12 eV/Å. Atoms tagged 0 stayed where the potentials put them, and those tagged 2 moved as one body. A threshold shift is the vacuum step of a blank, which is the same stack with a layer of HfO₂, less this stack's. The learned potential is poor for open 4f shells, so it melted Y in place of Eu, and only the DFT relaxation tells the two apart. There Eu is trivalent, with its 4f electrons held in the core, so their levels are left out of the gap. Our DFT code has no PAW file of Eu, Gd or Yb with 4f in the core, so VASP calculated these cells. The undoped ones are our DFT code's.", "check_against_measurements": "This method missed its check: for six elements, differences between mean shifts were 0.32 V off, where 0.25 was allowed and predicting no change gives 0.44. That supports a large change's direction, and not its size. The other quantities are unchecked. No measured shift was compared for Ba. No measured shift was compared for Eu.", "limits": "There is no silicon channel, gate metal or fixed charge, and the layer was put at the interface by hand. The potentials have no explicit long-range electrostatics. PET-MAD's energies favour large dipoles more than r²SCAN's do, so it probably exaggerates differences between layers. The slab's free faces can set its gap. The melt's height is fixed by an assumed volume for each oxide, which the added thickness mostly repeats.", "note": "This is one small glass. Its step scatters from glass to glass by 0.6 to 1.2 V, depending on the layer, so only the mean of many is a prediction. A state's shares are of its weight inside VASP's PAW spheres, and another division would give other shares.", "zero_of_the_shifts": "The blank only adds HfO₂ to HfO₂, which should shift nothing, yet its vacuum step lies 0.26 ± 0.05 V from that of the stack with no layer, for an unknown cause. So the zero of these shifts is unsure by about that much, and those from the blank were mostly more negative than the measured ones.", "threshold_shift_of_all_cells_V": {"mean": -1.198, "standard_error": 0.086, "cells": 127, "mean_from_the_stack_with_no_layer": -0.934}, "r2SCAN": {"vacuum_step_hafnia_less_silica_eV": -2.099, "slab_gap_eV": 3.387, "highest_filled_state_shares": {"O": 0.97, "Si": 0.01, "Hf": 0.0, "Ba": 0.02, "Eu": 0.0}, "lowest_empty_state_shares": {"O": 0.14, "Si": 0.0, "Hf": 0.86, "Ba": 0.0, "Eu": 0.0}, "threshold_shift_V": 0.1, "largest_force_left_eV_per_angstrom": 0.223, "dopants": {"Ba": {"effective_coordination_number": 5.65, "oxygen_bond_angstrom": 2.718, "share_of_its_oxygens_on_Si": 0.31, "share_of_its_oxygens_on_Hf": 0.72}, "Eu": {"effective_coordination_number": 4.39, "oxygen_bond_angstrom": 2.26, "share_of_its_oxygens_on_Si": 0.62, "share_of_its_oxygens_on_Hf": 0.38}}, "Si_O_Si_bridges": 44, "oxygens_on_one_Si": 8, "O_O_bonds": 0}, "HSE06_on_that_structure": {"slab_gap_eV": 4.572}, "structure_from_the_learned_potentials": {"cell_angstrom": [10.5, 10.5, 30.0], "elements": "O O O O Si O O Si O O O Si O O Si O O Si O O O O O O O O O O Si O Si O Si O O Si O Si O O O O Si O Si O O Si O O Si Si Si O O Si O O O O O Si Si O Si Si O Si Si Si O O O O O O O O O O O Hf Hf O Hf Hf O O O O O O O O O O O O O Hf O Hf O Hf O O O Hf O O O O Hf O O O O O Hf O Hf O Hf Hf Hf Hf Hf Hf Hf Hf O O O Hf Hf O O Hf O O O Hf O Hf Ba Ba Ba Eu Ba O O O O Ba O O Ba O O O Eu", "tags": "10111101010011110011001101001001100010001001010101010111000000010100100111211111222121211122212122222212121112221111221211211111212212222222111211111111111111111", "positions_angstrom": [[1.123, 2.136, 9.8], [8.316, 8.392, 5.59], [3.325, 3.114, 10.955], [3.93, 5.21, 12.248], [1.735, 1.643, 14.102], [0.66, 2.852, 14.216], [6.318, 6.711, 5.411], [3.317, 1.642, 11.568], [1.421, 1.264, 5.665], [6.077, 1.249, 10.244], [6.534, 1.057, 6.09], [5.37, 5.598, 6.103], [5.232, 9.26, 10.479], [4.341, 4.954, 9.572], [9.869, 10.031, 10.882], [9.826, 9.382, 12.322], [9.181, 1.003, 5.731], [1.27, 0.757, 8.962], [4.941, 8.973, 14.839], [9.587, 1.191, 11.126], [0.269, 9.429, 5.866], [5.67, 9.144, 5.898], [0.118, 3.642, 11.718], [3.631, 7.437, 9.39], [2.613, 5.385, 7.706], [5.886, 3.637, 11.363], [7.86, 4.992, 8.267], [8.038, 2.604, 7.448], [4.43, 4.3, 11.022], [3.978, 0.631, 5.866], [2.709, 4.539, 6.322], [9.543, 5.811, 10.516], [4.593, 7.776, 10.723], [3.137, 3.019, 6.619], [5.168, 0.045, 8.163], [8.206, 8.943, 8.49], [0.741, 10.046, 9.951], [0.126, 0.5, 6.249], [1.202, 4.577, 5.73], [2.591, 0.856, 8.035], [0.936, 1.544, 19.211], [9.595, 8.329, 7.911], [6.825, 8.054, 6.172], [5.85, 6.876, 11.057], [2.78, 1.459, 6.534], [3.485, 0.591, 10.332], [8.992, 4.563, 5.928], [10.441, 5.264, 11.874], [10.44, 6.802, 5.937], [4.718, 1.524, 12.427], [10.389, 5.257, 6.41], [2.843, 6.373, 12.538], [3.793, 6.082, 8.547], [9.619, 5.594, 13.199], [9.251, 3.401, 9.627], [6.119, 2.047, 11.668], [3.939, 5.173, 5.434], [8.042, 10.459, 7.924], [7.034, 8.044, 7.801], [0.086, 0.824, 7.861], [4.993, 6.322, 7.503], [9.786, 8.22, 6.296], [7.77, 4.099, 6.918], [8.58, 9.207, 10.075], [9.235, 4.966, 9.137], [4.97, 0.163, 9.754], [6.305, 4.276, 6.259], [5.329, 0.082, 6.54], [10.266, 2.581, 10.552], [7.97, 1.132, 6.813], [10.423, 5.112, 8.045], [3.448, 7.755, 11.914], [8.423, 7.072, 20.994], [10.311, 10.099, 17.098], [5.722, 7.046, 24.535], [3.486, 8.792, 18.978], [6.666, 3.395, 20.256], [3.948, 7.046, 20.975], [9.058, 0.026, 20.976], [8.524, 10.07, 14.868], [8.485, 1.794, 22.772], [1.765, 8.791, 24.161], [4.351, 0.043, 23.062], [6.518, 0.308, 20.378], [9.598, 3.544, 23.062], [7.768, 5.18, 20.467], [5.763, 5.289, 22.579], [2.073, 1.342, 12.514], [9.493, 7.47, 15.839], [0.922, 9.415, 19.665], [8.164, 7.04, 24.587], [2.912, 0.042, 24.586], [3.236, 5.293, 22.773], [3.766, 3.519, 21.012], [0.471, 7.044, 24.533], [3.451, 0.034, 21.0], [5.722, 3.542, 24.536], [0.514, 8.79, 22.576], [2.912, 3.542, 24.589], [1.764, 5.292, 24.161], [8.163, 0.042, 24.585], [7.017, 8.791, 24.162], [4.693, 7.032, 16.934], [1.765, 1.79, 24.161], [6.038, 8.532, 19.404], [0.513, 5.293, 22.575], [9.034, 5.079, 19.004], [2.358, 8.628, 20.692], [1.399, 6.88, 20.448], [3.235, 1.794, 22.772], [8.487, 8.792, 22.772], [8.484, 5.293, 22.771], [3.57, 7.785, 15.44], [8.795, 1.834, 18.948], [1.344, 3.778, 20.195], [1.868, 8.617, 15.958], [8.163, 3.544, 24.589], [5.763, 1.784, 22.579], [7.663, 8.897, 20.577], [0.512, 1.783, 22.577], [4.711, 6.997, 18.945], [9.161, 3.486, 21.012], [7.015, 1.79, 24.163], [9.96, 0.049, 18.992], [4.906, 10.339, 19.244], [2.572, 5.283, 20.663], [2.53, 1.957, 20.537], [10.241, 3.396, 18.986], [4.35, 3.543, 23.065], [7.77, 1.871, 20.712], [2.912, 7.042, 24.586], [5.763, 8.79, 22.579], [3.735, 1.627, 19.023], [9.601, 0.043, 23.06], [7.015, 5.292, 24.163], [3.235, 8.792, 22.772], [0.472, 3.544, 24.531], [4.35, 7.044, 23.062], [5.722, 0.043, 24.535], [0.471, 0.042, 24.533], [3.416, 5.412, 18.896], [10.297, 9.2, 15.324], [8.636, 8.966, 18.883], [9.601, 7.043, 23.06], [5.625, 0.938, 14.821], [0.08, 7.037, 18.163], [7.866, 7.542, 12.308], [9.937, 4.336, 15.174], [5.208, 3.596, 18.26], [8.47, 2.915, 15.048], [0.765, 0.379, 14.515], [5.418, 0.216, 17.431], [6.289, 5.822, 19.251], [2.324, 0.465, 17.044], [0.251, 4.073, 17.243], [1.406, 5.971, 11.864], [7.066, 8.592, 16.637], [2.779, 6.521, 14.137], [7.262, 1.668, 12.684], [3.06, 1.737, 14.996], [9.177, 1.377, 13.743]]}, "structure_after_r2SCAN": {"cell_angstrom": [10.5, 10.5, 30.0], "elements": "O O O O Si O O Si O O O Si O O Si O O Si O O O O O O O O O O Si O Si O Si O O Si O Si O O O O Si O Si O O Si O O Si Si Si O O Si O O O O O Si Si O Si Si O Si Si Si O O O O O O O O O O O Hf Hf O Hf Hf O O O O O O O O O O O O O Hf O Hf O Hf O O O Hf O O O O Hf O O O O O Hf O Hf O Hf Hf Hf Hf Hf Hf Hf Hf O O O Hf Hf O O Hf O O O Hf O Hf Ba Ba Ba Eu Ba O O O O Ba O O Ba O O O Eu", "tags": "10111101010011110011001101001001100010001001010101010111000000010100100111211111222121211122212122222212121112221111221211211111212212222222111211111111111111111", "positions_angstrom": [[1.106, 2.134, 9.812], [8.316, 8.392, 5.59], [3.211, 3.136, 11.017], [3.819, 5.249, 12.286], [1.563, 1.596, 14.173], [0.49, 2.809, 14.291], [6.318, 6.711, 5.411], [3.166, 1.646, 11.598], [1.421, 1.264, 5.665], [5.94, 1.301, 10.25], [6.534, 1.057, 6.09], [5.37, 5.598, 6.103], [5.155, 9.289, 10.472], [4.296, 4.956, 9.605], [9.832, 10.058, 10.885], [9.746, 9.445, 12.345], [9.181, 1.003, 5.731], [1.27, 0.757, 8.962], [4.552, 9.129, 15.094], [9.546, 1.22, 11.128], [0.269, 9.429, 5.866], [5.67, 9.144, 5.898], [0.104, 3.674, 11.728], [3.608, 7.441, 9.38], [2.613, 5.385, 7.706], [5.765, 3.642, 11.456], [7.86, 4.992, 8.267], [8.038, 2.604, 7.448], [4.324, 4.321, 11.07], [3.978, 0.631, 5.866], [2.709, 4.539, 6.322], [9.513, 5.824, 10.51], [4.533, 7.804, 10.726], [3.137, 3.019, 6.619], [5.168, 0.045, 8.163], [8.206, 8.943, 8.49], [0.712, 10.063, 9.97], [0.126, 0.5, 6.249], [1.202, 4.577, 5.73], [2.591, 0.856, 8.035], [0.462, 1.62, 19.356], [9.595, 8.329, 7.911], [6.825, 8.054, 6.172], [5.778, 6.91, 11.113], [2.78, 1.459, 6.534], [3.381, 0.608, 10.345], [8.992, 4.563, 5.928], [10.39, 5.294, 11.875], [10.44, 6.802, 5.937], [4.562, 1.518, 12.464], [10.389, 5.257, 6.41], [2.76, 6.443, 12.558], [3.793, 6.082, 8.547], [9.529, 5.621, 13.179], [9.25, 3.407, 9.63], [5.96, 2.039, 11.698], [3.939, 5.173, 5.434], [8.042, 10.459, 7.924], [7.034, 8.044, 7.801], [0.086, 0.824, 7.861], [4.993, 6.322, 7.503], [9.786, 8.22, 6.296], [7.77, 4.099, 6.918], [8.566, 9.214, 10.077], [9.235, 4.966, 9.137], [4.876, 0.184, 9.741], [6.305, 4.276, 6.259], [5.329, 0.082, 6.54], [10.257, 2.599, 10.567], [7.97, 1.132, 6.813], [10.423, 5.112, 8.045], [3.367, 7.801, 11.897], [7.973, 7.144, 21.132], [9.919, 10.126, 17.223], [5.126, 7.114, 24.674], [3.046, 8.876, 19.12], [6.211, 3.466, 20.397], [3.456, 7.12, 21.119], [8.59, 0.097, 21.102], [8.28, 10.049, 14.895], [7.888, 1.862, 22.912], [1.168, 8.859, 24.3], [3.754, 0.111, 23.201], [6.065, 0.378, 20.555], [9.002, 3.612, 23.201], [7.309, 5.246, 20.598], [5.166, 5.357, 22.718], [1.938, 1.335, 12.579], [9.172, 7.496, 15.935], [0.473, 9.5, 19.795], [7.567, 7.108, 24.727], [2.316, 0.11, 24.725], [2.639, 5.361, 22.913], [3.245, 3.602, 21.155], [-0.125, 7.112, 24.672], [2.977, 0.11, 21.146], [5.126, 3.61, 24.676], [-0.082, 8.858, 22.716], [2.316, 3.61, 24.728], [1.167, 5.36, 24.3], [7.567, 0.11, 24.725], [6.42, 8.859, 24.302], [4.344, 7.097, 17.097], [1.168, 1.858, 24.301], [5.583, 8.62, 19.57], [-0.084, 5.361, 22.714], [8.561, 5.127, 19.134], [1.895, 8.708, 20.813], [0.927, 6.968, 20.608], [2.639, 1.861, 22.912], [7.89, 8.859, 22.912], [7.887, 5.361, 22.91], [3.245, 7.852, 15.597], [8.347, 1.886, 19.055], [0.871, 3.876, 20.292], [1.506, 8.573, 16.148], [7.567, 3.612, 24.728], [5.166, 1.852, 22.719], [7.218, 8.975, 20.7], [-0.084, 1.851, 22.716], [4.267, 7.094, 19.102], [8.676, 3.546, 21.152], [6.419, 1.858, 24.303], [9.523, 0.112, 19.101], [4.47, 10.42, 19.41], [2.086, 5.37, 20.79], [2.04, 2.035, 20.659], [9.776, 3.457, 19.111], [3.753, 3.611, 23.205], [7.325, 1.942, 20.809], [2.316, 7.11, 24.726], [5.167, 8.858, 22.718], [3.263, 1.694, 19.186], [9.004, 0.111, 23.199], [6.419, 5.36, 24.303], [2.639, 8.86, 22.911], [-0.124, 3.612, 24.67], [3.754, 7.112, 23.202], [5.126, 0.111, 24.674], [-0.125, 0.11, 24.672], [2.947, 5.536, 19.037], [10.009, 9.207, 15.458], [8.183, 9.044, 19.013], [9.004, 7.111, 23.199], [5.398, 1.056, 14.914], [-0.35, 7.073, 18.296], [7.851, 7.565, 12.281], [9.714, 4.37, 15.205], [4.678, 3.702, 18.43], [8.222, 2.931, 15.006], [0.619, 0.312, 14.63], [5.057, 0.336, 17.638], [5.814, 5.913, 19.452], [1.967, 0.487, 17.166], [-0.174, 4.109, 17.39], [1.326, 6.049, 11.88], [6.706, 8.695, 16.757], [2.676, 6.63, 14.158], [7.082, 1.582, 12.696], [2.866, 1.718, 15.102], [9.015, 1.34, 13.714]]}, "run_times": ["melt and quench of 2 cells with the learned potential PET-MAD, 64 runs (161 atoms): 1,944 to 5,264 s each on 4 vCPUs (AMD EPYC, Intel Xeon).", "r²SCAN relaxation in VASP, 128 runs (161 atoms): 1,142 to 6,429 s each on 16 vCPUs (AMD EPYC, Intel Xeon).", "HSE06 single point in VASP, 4 runs (161 atoms): 1,401 to 2,580 s each on 16 vCPUs (AMD EPYC)."]}